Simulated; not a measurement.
{"formula": "LiCdInF6", "space_group": "P4_2nm", "property": "spin–orbit splittings at the band edges", "method": {"name": "r²SCAN with spin–orbit coupling", "program": "dft", "known_error": "In our tests on 11 semiconductors with no atom heavier than tellurium, r²SCAN's split-off energies were typically 5% under the measured ones (in Carrier and Wei, arXiv:cond-mat/0403409), while its gaps are usually too narrow, and its spin splittings have had only one test against measurement (Sakano et al., arXiv:1205.3005)."}, "notes": ["The bands, and so the gap, were made self-consistent with spin–orbit coupling, with no atom moved.", "The remaining notes are on the crystal's structure and ground state.", "The gap of a halide in r²SCAN is typically 25 to 35% too narrow, by our tests."], "values": {"r²SCAN_gap_without_the_coupling_eV": 4.7, "r²SCAN_gap_with_the_coupling_eV": 4.69, "valence_top_at": "R", "conduction_bottom_at": "Γ", "valence_spin_splitting_meV": 0, "valence_spin_splitting_coefficient_α_eV_Å": "under 0.05", "conduction_spin_splitting_meV": 0, "conduction_spin_splitting_coefficient_α_eV_Å": "under 0.05"}, "structure": {"cell": {"a": 4.917, "c": 9.862}, "sites": [["Li", "2a", 0, 0, 0], ["Cd", "2a", 0, 0, 0.3313], ["In", "2a", 0, 0, 0.6647], ["F", "4c", 0.1844, 0.1844, 0.8315], ["F", "4c", 0.2008, 0.2008, 0.1555], ["F", "4c", 0.2032, 0.2032, 0.5088]], "relaxed_in": "r²SCAN", "starting_structure": "a calculated one from the Alexandria database"}, "ground_state": {"method": "r²SCAN", "program": "dft", "energy_above_hull_meV_per_atom": 30, "magnetic_order": "none"}, "notes_on_the_results": {"notes": ["Without the coupling, neither edge is a threefold level that lies clear of the other bands, so no split-off energy is given.", "Spins at the valence edge: the band's two branches lie within 1 meV of each other. Near R they have no splitting that is linear in k, or one with a coefficient under 0.05 eV Å. The fit gives about 0.038, which is too small to be resolved here.", "Spins at the conduction edge: the band's two branches lie within 1 meV of each other. Near Γ they have no splitting that is linear in k, or one with a coefficient under 0.05 eV Å."]}, "run_times": {"this_property": ["r²SCAN+SOC single point with band energies (18 atoms, 75 k-points, with a search for the band edges over many further k-points): 26 s on 16 vCPUs (AMD EPYC)."]}}